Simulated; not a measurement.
{"material": "amorphous SiO₂/largely crystalline HfO₂ with an oxide layer of 50% La and 50% Na", "family": "dipole layers between amorphous silica and largely crystalline hafnia", "design": {"dopant": "Na", "codopant": "La", "share": 50}, "added_cations_1e14_per_cm2": {"La": 3.63, "Na": 3.63}, "method": "Learned potentials made this structure. NEP89 quenched the two films, and PET-MAD relaxed them, and then, with every mass set to 25 u, melted the middle of the stack at 5000 K, held it at 3200 K for 4.5 ps, cooled it to 1400 K in 9 ps and then to 100 K, and relaxed it. r²SCAN at 500 eV (PAW, Γ point, dipole correction) then relaxed it for up to 12 steps, towards 0.12 eV/Å. Atoms tagged 0 stayed where the potentials put them, and those tagged 2 moved as one body. The undoped stacks' and crystalline oxides' values were calculated beforehand in the DFT code, with the same PAW files. A threshold shift is the vacuum step of a blank, which is the same stack with a layer of HfO₂, less this stack's.", "check_against_measurements": "This method missed its check: for six elements, differences between mean shifts were 0.32 V off, where 0.25 was allowed and predicting no change gives 0.44. That supports a large change's direction, and not its size. The other quantities are unchecked. No measured shift was compared for Na.", "limits": "There is no silicon channel, gate metal or fixed charge, and the layer was put at the interface by hand. The potentials have no explicit long-range electrostatics. PET-MAD's energies favour large dipoles more than r²SCAN's do, so it probably exaggerates differences between layers. The slab's free faces can set its gap. The melt's height is fixed by an assumed volume for each oxide, which the added thickness mostly repeats.", "note": "This is one small glass. Its step scatters from glass to glass by 0.6 to 1.2 V, depending on the layer, so only the mean of many is a prediction. A state's shares are as the DFT code divides it among the atoms, and another division would give other shares.", "zero_of_the_shifts": "The blank only adds HfO₂ to HfO₂, which should shift nothing, yet its vacuum step lies 0.26 ± 0.05 V from that of the stack with no layer, for an unknown cause. So the zero of these shifts is unsure by about that much, and those from the blank were mostly more negative than the measured ones.", "threshold_shift_of_all_cells_V": {"mean": -1.167, "standard_error": 0.083, "cells": 125, "mean_from_the_stack_with_no_layer": -0.897}, "r2SCAN": {"vacuum_step_hafnia_less_silica_eV": -2.17, "slab_gap_eV": 3.407, "highest_filled_state_shares": {"O": 0.95, "Si": 0.05, "Hf": 0.0, "La": 0.0, "Na": 0.0}, "lowest_empty_state_shares": {"O": 0.4, "Si": 0.0, "Hf": 0.47, "La": 0.13, "Na": 0.0}, "threshold_shift_V": 0.646, "largest_force_left_eV_per_angstrom": 0.05, "dopants": {"La": {"effective_coordination_number": 4.81, "oxygen_bond_angstrom": 2.394, "share_of_its_oxygens_on_Si": 0.43, "share_of_its_oxygens_on_Hf": 0.65}, "Na": {"effective_coordination_number": 4.5, "oxygen_bond_angstrom": 2.484, "share_of_its_oxygens_on_Si": 0.88, "share_of_its_oxygens_on_Hf": 0.44}}, "Si_O_Si_bridges": 41, "oxygens_on_one_Si": 15, "O_O_bonds": 0}, "structure_from_the_learned_potentials": {"cell_angstrom": [10.5, 10.5, 29.0], "elements": "O Si Si O O O Si O O O O Si O Si Si O Si Si O O O Si Si O O O O O O O O O Si O O O Si Si O O O Si O O O O Si O Si O Si O O O O Si O O Si Si O O Si Si O O Si O Si O O O Hf O O Hf O O Hf O O O Hf Hf Hf O O Hf O O Hf O O Hf O O O Hf O O O O O O Hf Hf O O O O O O O O O O O Hf Hf O O O O O O Hf Hf O O Hf O O Hf Hf Hf O O O O Hf O Hf Hf Hf O La La O O Na O O Na Na O O Na O La La", "tags": "1101111001111010111110111011011110010100000000110000011001111100100100001221221122211221221112221111111221112112122212211121221222112222211112211111111111111111", "positions_angstrom": [[3.618, 0.908, 9.447], [1.657, 8.762, 9.644], [0.545, 3.571, 8.965], [10.094, 2.532, 13.949], [1.346, 2.371, 9.689], [5.664, 3.735, 14.209], [4.313, 3.79, 15.149], [4.433, 6.752, 5.378], [5.133, 9.379, 5.874], [6.884, 10.146, 9.725], [4.927, 5.592, 9.665], [7.237, 2.55, 10.591], [9.03, 9.337, 10.739], [8.955, 9.348, 7.015], [4.944, 6.798, 15.38], [5.259, 4.156, 5.434], [1.293, 6.076, 10.501], [8.493, 7.76, 11.084], [6.915, 7.745, 11.377], [4.901, 10.32, 11.263], [7.22, 2.681, 12.234], [8.358, 6.497, 8.268], [3.932, 0.624, 12.334], [2.144, 3.339, 17.842], [10.076, 9.774, 14.467], [4.256, 7.725, 7.816], [8.767, 6.739, 9.808], [0.357, 4.732, 10.136], [6.817, 6.023, 8.192], [2.457, 1.121, 11.786], [1.746, 5.969, 12.026], [6.538, 6.757, 15.719], [5.317, 0.467, 9.648], [9.848, 2.943, 7.991], [9.446, 10.3, 8.229], [4.311, 5.296, 15.866], [4.066, 5.213, 5.812], [2.192, 1.052, 10.145], [5.896, 3.523, 7.845], [5.955, 1.586, 5.919], [10.474, 4.151, 5.702], [6.244, 3.152, 6.299], [1.408, 8.662, 8.052], [2.59, 8.597, 5.811], [10.284, 9.016, 6.089], [8.441, 7.936, 7.589], [6.068, 2.369, 13.351], [8.518, 1.534, 10.26], [6.064, 0.06, 6.533], [7.864, 3.404, 6.112], [1.165, 8.214, 6.519], [2.559, 4.74, 5.365], [1.379, 4.453, 7.868], [5.848, 1.954, 10.091], [3.111, 8.532, 10.289], [1.242, 4.994, 6.316], [0.971, 6.608, 6.348], [2.496, 6.166, 9.405], [9.852, 2.596, 15.508], [8.466, 10.443, 9.653], [3.7, 10.215, 13.65], [7.201, 4.068, 9.981], [9.262, 3.897, 6.776], [3.867, 6.323, 8.605], [1.188, 10.282, 10.014], [5.434, 0.229, 8.033], [4.122, 8.143, 6.218], [0.688, 7.62, 10.364], [6.134, 4.733, 8.906], [9.126, 5.378, 7.418], [7.634, 10.082, 6.376], [3.843, 5.244, 7.411], [4.087, 2.364, 18.192], [5.72, 7.646, 21.819], [5.719, 10.369, 21.625], [1.714, 4.916, 16.056], [9.22, 7.645, 21.817], [7.472, 5.159, 23.58], [2.551, 10.343, 19.432], [5.758, 0.869, 17.847], [9.222, 10.368, 21.626], [0.469, 2.718, 23.63], [9.22, 3.866, 23.207], [9.301, 5.17, 19.443], [7.543, 2.043, 18.078], [3.969, 5.16, 23.58], [9.218, 2.395, 21.817], [3.542, 7.544, 18.238], [3.969, 7.968, 23.632], [7.47, 2.718, 23.635], [0.318, 2.257, 18.314], [0.214, 1.413, 16.296], [6.524, 1.101, 14.216], [9.221, 9.115, 23.209], [0.471, 7.967, 23.632], [0.471, 10.41, 23.582], [9.309, 7.266, 12.386], [2.161, 4.866, 19.487], [5.611, 6.743, 18.211], [9.415, 8.565, 17.239], [2.259, 5.973, 17.752], [8.614, 6.082, 17.764], [8.306, 2.33, 16.08], [0.469, 5.16, 23.58], [2.221, 3.865, 23.206], [7.414, 7.62, 17.36], [3.799, 6.362, 19.952], [4.133, 1.145, 19.98], [7.47, 10.408, 23.582], [4.198, 7.962, 16.33], [2.828, 0.812, 17.752], [9.222, 5.119, 21.622], [0.504, 3.794, 19.717], [2.221, 10.368, 21.625], [5.721, 5.12, 21.624], [5.721, 2.394, 21.82], [7.331, 8.856, 19.076], [5.721, 3.866, 23.207], [7.47, 6.53, 22.106], [8.997, 3.293, 18.599], [7.298, 1.22, 19.971], [0.371, 6.38, 19.946], [2.221, 2.394, 21.817], [9.144, 0.646, 18.08], [3.97, 2.718, 23.633], [3.97, 1.279, 22.108], [5.634, 5.195, 19.473], [7.471, 7.967, 23.634], [2.219, 5.119, 21.624], [2.22, 9.115, 23.208], [3.948, 3.885, 19.561], [7.474, 5.897, 20.071], [0.469, 6.53, 22.106], [5.721, 9.116, 23.209], [0.469, 1.279, 22.107], [2.22, 7.646, 21.816], [3.97, 10.409, 23.583], [6.161, 3.574, 18.33], [10.445, 3.946, 16.257], [9.143, 10.159, 16.143], [1.083, 6.314, 14.964], [7.469, 1.28, 22.108], [3.97, 6.53, 22.106], [5.959, 10.223, 19.564], [1.808, 8.663, 18.712], [0.676, 7.795, 13.319], [9.767, 9.161, 19.425], [7.224, 9.477, 16.171], [4.621, 2.051, 12.696], [1.393, 0.906, 14.239], [4.284, 9.139, 19.232], [2.747, 3.762, 14.681], [7.716, 4.763, 15.873], [1.057, 3.94, 12.776], [0.728, 0.889, 19.765], [4.502, 2.548, 16.178], [8.836, 0.819, 12.849], [4.582, 7.105, 13.869], [4.781, 7.802, 11.694], [5.134, 10.433, 15.615]]}, "structure_after_r2SCAN": {"cell_angstrom": [10.5, 10.5, 29.0], "elements": "O Si Si O O O Si O O O O Si O Si Si O Si Si O O O Si Si O O O O O O O O O Si O O O Si Si O O O Si O O O O Si O Si O Si O O O O Si O O Si Si O O Si Si O O Si O Si O O O Hf O O Hf O O Hf O O O Hf Hf Hf O O Hf O O Hf O O Hf O O O Hf O O O O O O Hf Hf O O O O O O O O O O O Hf Hf O O O O O O Hf Hf O O Hf O O Hf Hf Hf O O O O Hf O Hf Hf Hf O La La O O Na O O Na Na O O Na O La La", "tags": "1101111001111010111110111011011110010100000000110000011001111100100100001221221122211221221112221111111221112112122212211121221222112222211112211111111111111111", "positions_angstrom": [[3.692, 0.992, 9.451], [1.718, 8.769, 9.636], [0.545, 3.571, 8.965], [10.574, 2.526, 13.817], [1.379, 2.393, 9.713], [6.05, 3.802, 14.078], [4.726, 3.855, 15.039], [4.433, 6.752, 5.378], [5.133, 9.379, 5.874], [6.936, 10.164, 9.696], [4.927, 5.588, 9.671], [7.364, 2.57, 10.512], [9.099, 9.349, 10.719], [8.955, 9.348, 7.015], [5.408, 6.813, 15.265], [5.259, 4.156, 5.434], [1.312, 6.061, 10.481], [8.585, 7.769, 11.043], [7.006, 7.766, 11.29], [4.977, 10.352, 11.228], [7.469, 2.696, 12.143], [8.358, 6.497, 8.268], [4.102, 0.716, 12.315], [2.671, 3.225, 17.772], [10.385, 9.815, 14.282], [4.256, 7.725, 7.816], [8.851, 6.737, 9.782], [0.356, 4.74, 10.121], [6.817, 6.023, 8.192], [2.608, 1.225, 11.792], [1.824, 5.91, 11.985], [7.007, 6.72, 15.548], [5.384, 0.503, 9.634], [9.848, 2.943, 7.991], [9.446, 10.3, 8.229], [4.737, 5.345, 15.77], [4.066, 5.213, 5.812], [2.273, 1.095, 10.151], [5.896, 3.523, 7.845], [5.955, 1.586, 5.919], [10.474, 4.151, 5.702], [6.244, 3.152, 6.299], [1.408, 8.662, 8.052], [2.59, 8.597, 5.811], [10.284, 9.016, 6.089], [8.441, 7.936, 7.589], [6.337, 2.389, 13.262], [8.622, 1.541, 10.176], [6.064, 0.06, 6.533], [7.864, 3.404, 6.112], [1.165, 8.214, 6.519], [2.559, 4.74, 5.365], [1.379, 4.453, 7.868], [5.953, 1.977, 10.074], [3.185, 8.519, 10.228], [1.242, 4.994, 6.316], [0.971, 6.608, 6.348], [2.486, 6.156, 9.371], [10.376, 2.548, 15.378], [8.513, 10.443, 9.634], [3.891, 10.35, 13.658], [7.264, 4.096, 9.932], [9.262, 3.897, 6.776], [3.867, 6.323, 8.605], [1.296, 10.298, 10.055], [5.434, 0.229, 8.033], [4.122, 8.143, 6.218], [0.76, 7.637, 10.403], [6.134, 4.733, 8.906], [9.126, 5.378, 7.418], [7.634, 10.082, 6.376], [3.843, 5.244, 7.411], [4.642, 2.348, 18.049], [6.278, 7.581, 21.652], [6.277, 10.304, 21.458], [2.144, 4.966, 15.921], [9.778, 7.58, 21.65], [8.03, 5.094, 23.413], [3.11, 10.318, 19.232], [6.295, 0.843, 17.703], [9.78, 10.304, 21.459], [1.027, 2.654, 23.463], [9.778, 3.801, 23.04], [9.831, 5.154, 19.261], [8.058, 2.007, 17.946], [4.527, 5.095, 23.413], [9.776, 2.33, 21.65], [4.053, 7.497, 18.127], [4.527, 7.903, 23.465], [8.027, 2.653, 23.469], [0.803, 2.237, 18.158], [0.746, 1.369, 16.153], [6.786, 1.125, 14.128], [9.779, 9.05, 23.042], [1.028, 7.902, 23.465], [1.028, 10.345, 23.416], [9.358, 7.255, 12.361], [2.699, 4.783, 19.34], [6.14, 6.702, 18.06], [9.887, 8.567, 17.016], [2.762, 5.925, 17.641], [9.142, 6.077, 17.596], [8.832, 2.2, 15.936], [1.027, 5.095, 23.413], [2.778, 3.8, 23.04], [7.905, 7.602, 17.171], [4.346, 6.306, 19.801], [4.668, 1.11, 19.827], [8.028, 10.343, 23.416], [4.72, 7.979, 16.251], [3.52, 0.679, 17.519], [9.779, 5.054, 21.456], [1.002, 3.768, 19.561], [2.778, 10.303, 21.458], [6.278, 5.055, 21.457], [6.278, 2.33, 21.653], [7.856, 8.808, 18.911], [6.278, 3.801, 23.04], [8.027, 6.466, 21.94], [9.481, 3.281, 18.452], [7.835, 1.168, 19.82], [0.902, 6.355, 19.788], [2.778, 2.329, 21.651], [9.664, 0.618, 17.948], [4.528, 2.654, 23.466], [4.527, 1.214, 21.941], [6.18, 5.158, 19.307], [8.028, 7.902, 23.467], [2.777, 5.054, 21.457], [2.778, 9.05, 23.041], [4.502, 3.848, 19.43], [8.016, 5.858, 19.909], [1.027, 6.465, 21.939], [6.279, 9.051, 23.042], [1.026, 1.214, 21.94], [2.777, 7.581, 21.649], [4.528, 10.344, 23.417], [6.674, 3.534, 18.161], [10.937, 3.885, 16.177], [9.517, 10.192, 15.983], [1.434, 6.372, 14.942], [8.027, 1.215, 21.942], [4.527, 6.466, 21.939], [6.495, 10.169, 19.398], [2.331, 8.635, 18.554], [0.765, 7.746, 13.229], [10.335, 9.084, 19.203], [7.636, 9.45, 16.048], [4.86, 2.12, 12.637], [1.737, 0.778, 14.118], [4.816, 9.073, 19.14], [3.174, 3.838, 14.546], [8.17, 4.714, 15.627], [1.68, 3.686, 12.562], [1.302, 0.854, 19.57], [4.944, 2.615, 16.054], [9.194, 0.933, 12.691], [4.961, 7.158, 13.791], [4.904, 7.796, 11.604], [5.433, 10.418, 15.528]]}, "run_times": ["melt and quench of 2 cells with the learned potential PET-MAD, 64 runs (160 atoms): 2,275 to 6,032 s each on 4 vCPUs (AMD EPYC, Intel Xeon).", "r²SCAN relaxation, 125 runs (160 atoms): 146 to 963 s each on 16 vCPUs (AMD EPYC, Intel Xeon).", "HSE06 single point, 4 runs (160 atoms): 442 to 851 s each on 16 vCPUs (AMD EPYC, Intel Xeon)."]}